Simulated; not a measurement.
{"material": "A free film of monoclinic (P2₁/c) Hf0.5Zr0.5O2 with (010) faces, 6 layers of cations thick, at its crystal's own lattice, with 1 × (O replaced by NH) on each face of the cell", "series": ["A free film of monoclinic (P2₁/c) Hf0.5Zr0.5O2 with (010) faces, 6 layers of cations thick, at its crystal's own lattice, with both faces ended alike. What changes is the ending.", "A free film of Hf0.5Zr0.5O2 with faces that come from the fluorite cube's {100}, 6 layers of cations thick, at its crystal's own lattice, with 1 × (O replaced by NH) on each face of the cell. What changes is the phase and its face.", "A free film of a compound in the phase monoclinic (P2₁/c) with (010) faces, 6 layers of cations thick, at its crystal's own lattice, with 1 × (O replaced by NH) on each face of the cell. What changes is the compound.", "A free film of monoclinic (P2₁/c) Hf0.5Zr0.5O2 with (010) faces, 6 layers of cations thick, at its crystal's own lattice, with n × (O replaced by NH) on each face of the cell. What changes is the number n."], "method": "Plane-wave PAW DFT in VASP 6.6.1, with static nuclei and a 600 eV cutoff, on a neutral periodic film of Zr6Hf6O22N2H2 with 14 Å of vacuum and a dipole correction. It was cut from the crystal's r²SCAN+rVV10 structure (indexed on a cell of 5.107, 5.209 and 5.268 Å at 90.0°, 99.2° and 90.0°), with a face of 5.107 × 5.268 Å at 80.8°. Hf and Zr fill alternate planes, which cross the film. Energies are on a 2×2 k-mesh that is shifted off Γ. Levels are on a 2×2 one with Γ, which can miss a band's edge, and so are HSE06's energies, as differences from r²SCAN+rVV10's. One-shot HSE06 is HSE06's energy and levels on r²SCAN+rVV10's orbitals, without self-consistency. There is no vibrational energy, substrate or electrode. The learned potential PET-MAD, with an electrostatic term of ours, relaxed 895 arrangements of a face on 1 cut of the crystal, with the inside held, and then 28 whole films. With its steps, r²SCAN+rVV10 relaxed 1 structure. No larger cell was searched, and no other phase unless the film fell into it. Every atom was free, with no symmetry. The other functionals' values are single points on that structure and on its crystal's. By our own marks, a film keeps its phase if at most a twentieth of its middle layers' bonds break, as few are new, and as vectors they lie within 0.42 Å of the crystal's on average. A bond that moves by over 1.2 Å counts as broken.", "known_errors": ["We have no measured energy for this sort of ending.", "The crystals' ionisation energies in HSE06, one-shot or self-consistent, against 9 from photoemission on oxides and GaN: 7% off on average (our mark is 10%), and 3 are too large in size; the changes between them are 71% off (mark 50%), and 24 of 27 go the right way. This missed our marks.", "A search with twice the effort, from another seed, found a lower form, by over 0.02 J/m², in 3 of 34 films with an ending or moved ions that keep their phase. The largest gain was 0.09 J/m², or 8% of their mean surface energy.", "The records give the forms so found, but a film with no such start may have missed as much.", "With hydrogen on the faces, the levels depend on which of several nearly tied arrangements is lowest. In 33 of our first 94 watered films with several forms, those within 0.1 eV of each other differed by over 0.5 eV in the vacuum's step, and by up to 1.9 eV, or 30% of an ionisation energy.", "In PBEsol, Quantum ESPRESSO's energies for each area differ from VASP's by 1.1% on average, in 82 of our bare films.", "On average over the 306 of our bare Hf0.5Zr0.5O2 films that had both, one-shot HSE06 differs from self-consistent HSE06 by 0.2% in the energy for each area, +0.05 eV (+0.6%) in the ionisation energy and +0.13 eV (+2.4%) in the gap."], "thickness_at_the_crystal's_density_nm": 1.56, "r²SCAN+rVV10_phase": "Of the 42 bonds that its middle has as cut, it has broken 2, and it has made 0 new. As vectors they lie 0.27 Å from the crystal's. The coordination there is 6.6. So it keeps its phase.", "energies": {"about": "The film's energy over that of its crystal and the gases, for the area of its two faces, so it's their mean. The cell takes up 2 NH3 and gives off 2 H2O, as free molecules at 0 K.", "surface_energy_J_per_m2": {"r²SCAN+rVV10": 2.366, "r²SCAN": 2.165, "PBEsol": 2.048, "LDA": 2.281, "one-shot HSE06": 2.015, "HSE06": 2.014, "spread_as_percent_of_the_main_value": 15}, "the_compound's_usual_phase": "monoclinic (P2₁/c)", "the_film's_energy_over_that_phase's_crystal_and_the_gases_meV_per_cation": {"r²SCAN+rVV10": 653.7, "r²SCAN": 598.2, "PBEsol": 565.8, "LDA": 630.3, "one-shot HSE06": 556.6, "HSE06": 556.5}, "coverage": "3.76 × (O replaced by NH) per nm²", "energy_of_the_change_from_the_bare_film_eV": {"for": "each (O replaced by NH)", "r²SCAN+rVV10": 1.124, "r²SCAN": 1.161, "PBEsol": 1.08, "LDA": 1.051, "one-shot HSE06": 1.092, "HSE06": 1.093, "methods_agree_on_the_sign": "yes"}}, "r²SCAN+rVV10_stress": {"about": "The film's stress beyond its crystal's, as the mean of its two faces. It's positive where a face would shrink, and x is along the cell's first axis.", "surface_stress_N_per_m": {"xx": 0.38, "yy": 4.04, "xy": 1.05}}, "levels_eV": {"the_top's_vacuum_over_the_bottom's": {"r²SCAN+rVV10": -0.01, "r²SCAN": -0.01, "PBEsol": -0.01, "LDA": -0.02, "HSE06": -0.01}, "about_the_edges": "Against the vacuum beside each face. The film's own edges are its last filled and first empty levels, wherever in the film they lie. The crystal's edges are those of the bulk, placed by the mean potential at the middle layers' cations, so they leave out surface states and confinement.", "the_film's_own_edges": {"r²SCAN+rVV10": {"top": {"ionisation_energy": 6.44, "electron_affinity": 2.97}, "bottom": {"ionisation_energy": 6.45, "electron_affinity": 2.98}, "gap": 3.47}, "one-shot HSE06": {"top": {"ionisation_energy": 7.0, "electron_affinity": 2.5}, "bottom": {"ionisation_energy": 7.01, "electron_affinity": 2.52}, "gap": 4.49}, "HSE06": {"top": {"ionisation_energy": 7.0, "electron_affinity": 2.59}, "bottom": {"ionisation_energy": 7.01, "electron_affinity": 2.6}, "gap": 4.41}}, "the_crystal's_edges": {"r²SCAN+rVV10": {"top": {"ionisation_energy": 7.03, "electron_affinity": 2.76}, "bottom": {"ionisation_energy": 7.04, "electron_affinity": 2.77}, "gap": 4.27}, "one-shot HSE06": {"top": {"ionisation_energy": 7.76, "electron_affinity": 2.31}, "bottom": {"ionisation_energy": 7.77, "electron_affinity": 2.33}, "gap": 5.45}, "HSE06": {"top": {"ionisation_energy": 7.75, "electron_affinity": 2.4}, "bottom": {"ionisation_energy": 7.77, "electron_affinity": 2.42}, "gap": 5.35}}, "change_in_the_crystal's_ionisation_energy_from_the_bare_film_as_the_faces'_mean": {"r²SCAN+rVV10": -1.13, "one-shot HSE06": -1.12, "HSE06": -1.15, "methods_agree_on_the_sign": "yes"}}, "r²SCAN+rVV10_structure": {"about": "Coordinations are Hoppe's effective ones, with their weighted bond lengths. An anion's charge is Bader's, with its hydrogens'. A face's anions are those down to 1.2 Å under its outer layer of cations.", "space_group_within_0.05_A": "P1", "its_cut_leaves_two_like_faces": true, "the_crystal": {"coordination": 6.7, "bond_A": 2.134, "bader_charge_e": 2.66, "anions": ["4 O on 3 cations at 2.09 Å, -1.31 e", "4 O on 4 cations at 2.20 Å, -1.36 e"]}, "layers_of_cations_from_the_top": {"coordination": [5.4, 6.5, 6.6, 6.6, 6.6, 5.4], "bond_A": [2.109, 2.14, 2.128, 2.129, 2.138, 2.106], "bader_charge_e": [2.58, 2.65, 2.66, 2.66, 2.65, 2.58]}, "spacings_between_them_A": [2.384, 2.648, 2.587, 2.652, 2.381], "their_changes_from_the_crystal's_percent": [-8.4, 1.7, -0.7, 1.8, -8.6], "each_face's_anions_and_any_foreign_ones_inside": {"top": ["1 NH on 2 cations at 2.07 Å, -1.15 e", "1 O on 2 cations at 1.98 Å, -1.25 e", "2 O on 4 cations at 2.22 Å, -1.37 e"], "bottom": ["1 NH on 2 cations at 2.07 Å, -1.15 e", "1 O on 2 cations at 1.98 Å, -1.25 e", "2 O on 4 cations at 2.22 Å, -1.38 e"]}, "cell_A": [[5.107, 0.0, 0.0], [0.842, 5.201, 0.0], [0.0, 0.0, 31.1]], "fractional_positions": {"H": "0.4878 0.5156 0.7745; 0.5051 0.0029 0.2255", "N": "0.4910 0.5134 0.7418; 0.5028 0.0030 0.2582", "O": "0.0005 0.0050 0.7376; 0.9947 0.5132 0.6778; 0.4988 0.0035 0.6767; 0.5020 0.5068 0.6563; 0.9936 0.0239 0.6518; 0.0918 0.6227 0.5969; 0.5380 0.0248 0.5897; 0.6004 0.5405 0.5759; 0.0654 0.1533 0.5707; 0.9331 0.8511 0.5145; 0.4434 0.0361 0.5024; 0.4430 0.5410 0.4980; 0.9286 0.3546 0.4848; 0.0591 0.6523 0.4280; 0.6100 0.0462 0.4257; 0.5367 0.5334 0.4102; 0.1020 0.1157 0.4022; 0.9931 0.5225 0.3478; 0.5084 0.9967 0.3443; 0.4966 0.5044 0.3233; 0.0006 0.0012 0.3220; 0.9956 0.5001 0.2623", "Zr": "0.7487 0.2545 0.7046; 0.2429 0.2675 0.6256; 0.7260 0.2351 0.5347; 0.2820 0.3055 0.4514; 0.7484 0.2431 0.3729; 0.2481 0.2552 0.2957", "Hf": "0.2466 0.7605 0.7022; 0.7452 0.7456 0.6279; 0.2827 0.8038 0.5485; 0.7265 0.7347 0.4654; 0.2426 0.7619 0.3733; 0.7502 0.7494 0.2974"}}, "run_times": ["a crystal's r²SCAN+rVV10 relaxation in VASP, with steps from PET-MAD, 5 runs (12 to 24 atoms): 246 to 776 s each on 16 vCPUs (AMD EPYC, Intel Xeon).", "a search of the faces with the learned potential PET-MAD, 5 runs (36 to 38 atoms): 128 to 451 s each on 16 vCPUs (AMD EPYC, Intel Xeon).", "a film's r²SCAN+rVV10 relaxation in VASP, with steps from PET-MAD, 2 runs (36 to 38 atoms): 516 to 720 s each on 16 vCPUs (AMD EPYC).", "relaxations with the learned potential PET-MAD, 3 runs (36 to 38 atoms): 21 to 33 s each on 8 vCPUs (AMD EPYC, Intel Xeon).", "a film's single points in VASP, in r²SCAN+rVV10, r²SCAN, PBEsol and the LDA, with Bader's charges by critic2, 2 runs (36 to 38 atoms): 538 to 613 s each on 16 vCPUs (AMD EPYC, Intel Xeon).", "a film's one-shot HSE06 single point in VASP, after one in r²SCAN+rVV10, 2 runs (36 to 38 atoms): 365 to 403 s each on 16 vCPUs (AMD EPYC).", "a film's HSE06 single point in VASP, after one in r²SCAN+rVV10, 2 runs (36 to 38 atoms): 1,974 to 3,180 s each on 32 vCPUs (AMD EPYC).", "a crystal's single points in VASP, in r²SCAN+rVV10, r²SCAN, PBEsol and the LDA, with Bader's charges by critic2 (12 atoms): 145 s on 8 vCPUs (Intel Xeon).", "a crystal's one-shot HSE06 single point in VASP, after one in r²SCAN+rVV10, 2 runs (12 atoms): 94 to 210 s each on 8 vCPUs (AMD EPYC, Intel Xeon).", "a crystal's HSE06 single point in VASP, after one in r²SCAN+rVV10 (12 atoms): 1,157 s on 16 vCPUs (AMD EPYC).", "a crystal's single points in VASP, in r²SCAN+rVV10, r²SCAN, PBEsol and the LDA, with Bader's charges by critic2 (12 atoms): 322 s on 16 vCPUs (AMD EPYC).", "a crystal's HSE06 single point in VASP, after one in r²SCAN+rVV10 (12 atoms): 929 s on 32 vCPUs (AMD EPYC).", "a molecule's r²SCAN+rVV10 relaxation in VASP, and its single points in the other functionals, 2 runs (3 to 4 atoms): 344 to 457 s each on 16 vCPUs (AMD EPYC, Intel Xeon)."]}